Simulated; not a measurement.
{"formula": "NBrCl", "space_group": "P-1", "property": "refractive index and optical absorption", "method": {"name": "r²SCAN+rVV10 by independent particles, moved to HSE06's gap, without excitons, local fields, phonons or spin–orbit coupling", "program": "dft", "known_error": "In our tests on 54 crystals with direct gaps over 1.2 eV, it missed the refractive index measured below the gap by 3% on average, while Abbe numbers were about a quarter too high, and absorption near the edge was often only half the measured."}, "notes": ["Local fields would lower the index and the absorption most for light polarised perpendicular to its chains.", "The onsets share the error of HSE06's gap. In our tests on 150 semiconductors to which it gave 1 to 4 eV, HSE06 missed the measured gap by 0.3 eV on average, and was up to about 1 eV too narrow in ionic ones.", "Coordinates of k are in the reciprocal axes of the conventional cell.", "The remaining notes are on the crystal's structure and ground state.", "The gap of a halide in r²SCAN+rVV10 is typically 25 to 35% too narrow, by our tests."], "values": {"refractive_index_at_long_wavelengths": 2.0, "electronic_permittivity": 3.99, "refractive_index_at_589_nm": 2.1, "refractive_index_at_589_nm_by_polarisation": {"at 26° from a": 1.54, "nearly perpendicular to the ac plane": 2.09, "at 33° from c": 2.56}, "birefringence_at_long_wavelengths": 0.848, "birefringence_at_589_nm": 1.013, "abbe_number": 12, "onset_of_direct_absorption_at_1_per_μm_eV": 3.51, "onset_above_band_gap_eV": 0.47, "onset_of_direct_absorption_at_10_per_μm_eV": 3.81, "direct_absorption_at_589_nm_per_μm": 0, "efficiency_of_an_ideal_solar_cell_0.5_μm_thick_by_direct_absorption_percent": 1.4}, "structure": {"cell": {"a": 3.898, "b": 6.469, "c": 6.811, "alpha": 67.94, "beta": 82.74, "gamma": 89.21}, "sites": [["N", "2i", 0.1086, 0.5134, 0.4367], ["Br", "1a", 0, 0, 0], ["Br", "1f", 0.5, 0, 0.5], ["Cl", "2i", 0.2566, 0.7469, 0.8471]], "relaxed_in": "r²SCAN+rVV10", "starting_structure": "a calculated one from the Alexandria database"}, "ground_state": {"method": "r²SCAN+rVV10", "program": "dft", "energy_above_hull_meV_per_atom": 14, "magnetic_order": "none"}, "notes_on_the_results": {"notes": ["Every transition is moved up by 0.99 eV, which makes the least direct gap 3.11 eV, as in HSE06. The band gap in HSE06 is 3.04 eV, and without phonons nothing is absorbed between the two.", "The transition across r²SCAN+rVV10's least direct gap, at the zone-boundary point k = (0, 0.5, 0), is forbidden or nearly so: its Kane energy 2|p|²/m is under 0.01 eV. The first transition at that point whose mean Kane energy is 1 eV or more lies 1.76 eV higher.", "Direct absorption that is under 1 per μm, but can still matter in a thick piece, begins at the least direct gap of 3.11 eV.", "Some polarisation reaches 1 per μm at 3.44 eV, and at 4.04 eV all of them do, a spread of 0.60 eV. The first polarisation lies at 53° from c and the last at 27° from a, 84° apart.", "Up to 10 eV, the mean ε₂, smoothed by 0.1 eV, has peaks of 7.7 at 4.3 eV, 9.7 at 6.1 eV, 0.76 at 7.1 eV and 0.48 at 9.0 eV.", "Sunlight (AM1.5G) offers 1.7 mA/cm² above the band gap of 3.04 eV, of which a film 500 nm thick on a mirror, with no reflection at its front, absorbs 0.5 by direct transitions. With only the radiative loss of a perfect absorber with that gap, a film's efficiency would be 1.4%.", "The remaining notes are on the crystal's structure and ground state.", "The crystal's relaxation began in space group P1 with 6 atoms in the primitive cell, and ended within 0.03 Å of the higher symmetry of space group P-1."]}, "run_times": {"this_property": ["HSE06 single point with band energies (6 atoms, 54 k-points, bands at 7 k-points): 19 s on 16 vCPUs (Intel Xeon).", "r²SCAN+rVV10 single point with independent-particle optics (6 atoms, 112 k-points, 49 bands, k·p interpolation between the k-points): 49 s on 4 vCPUs (Intel Xeon).", "r²SCAN+rVV10 single point with independent-particle optics (6 atoms, 112 k-points, 1 k-point for the optics, 12 empty bands): 42 s on 4 vCPUs (Intel Xeon).", "Together these used 11 vCPU-minutes."]}}